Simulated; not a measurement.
{"formula": "Y12Ni6Sb", "space_group": "Im-3", "property": "orbital make-up of the electronic states", "method": {"name": "r²SCAN, with Löwdin's projections of the states", "program": "our DFT code", "known_error": "In our tests on 61 crystals, our DFT code and VASP agreed within 0.05 eV on a centre and 1 point on a share nine times in ten, but another choice of orbitals often changes a share by 10 to 60% of itself, and typically moves a centre by 0.1 eV, or by 0.3 for an early metal's d and 0.7 for a metal's p."}, "notes": ["Our DFT code projects the states on free atoms' orbitals, made orthogonal by Löwdin's method, and our own script averages over energy, so counts and shares are approximate.", "A shell's centre is the mean energy of the middle 80% of its filled states, over all its element's atoms, and its marks are the means around their 10% and 90% points. Its count includes its share of the bonds, so a formally empty shell has one too.", "Energies are from the Fermi level, and states are counted down to −12 eV, or −17 for Y 4d, Sb 5s and Sb 5p. A shell may have gaps between its marks, so its centre is a mean and needn't be a level. Weight in a distant band can pull a mark far out, and the centre too.", "Densities of states are of both spins, and are converged to about 5%, except beside narrow peaks and in dips. Those at the Fermi level are averaged over about 0.1 eV, so beside a steep edge they take in its tail.", "The rest of the states lies in shells that aren't named, such as most elements' outer s, or in no orbital, as between the atoms. Most metals' empty p shells aren't projected on, so their neighbours' counts and shares take in part of that weight.", "The d shell of Y is wide enough to take in part of the neighbours' states, so its weight in the filled states and at the Fermi level can be too high.", "These states are calculated without spin–orbit coupling, which would split Sb 5p."], "caution": "The crystal's structure or ground state is in some doubt; see the notes after the results.", "structure": {"cell": {"a": 9.74}, "sites": [["Y", "24g", 0, 0.1891, 0.3064], ["Ni", "12e", 0.1214, 0, 0.5], ["Sb", "2a", 0, 0, 0]], "relaxed_in": "r²SCAN", "starting_structure": "a calculated one from the Alexandria database"}, "values": {"filled_shells": {"Y 4d": {"electrons_per_atom": 2.1, "centre_eV": -1.61, "lower_mark_eV": -3.4, "upper_mark_eV": -0.2}, "Ni 3d": {"electrons_per_atom": 8.9, "centre_eV": -2.04, "lower_mark_eV": -2.8, "upper_mark_eV": -1.2}, "Sb 5s": {"electrons_per_atom": 1.6, "centre_eV": -9.82, "lower_mark_eV": -9.9, "upper_mark_eV": -8.6}, "Sb 5p": {"electrons_per_atom": 4.0, "centre_eV": -3.1, "lower_mark_eV": -3.9, "upper_mark_eV": -1.4}}, "states_at_the_fermi_level_per_eV_per_atom": 0.9, "mean_states_per_eV_per_atom_in_ranges_from_the_fermi_level": {"−1.5 to 0 eV": 0.87, "−0.3 to 0 eV": 1.05, "0 to 0.3 eV": 0.55, "0 to 1.5 eV": 0.98}, "shares_at_the_fermi_level_percent": {"Y 4d": 63, "Ni 3d": 17, "Sb 5p": 1, "the rest": 19}, "states_at_the_fermi_level_per_eV_per_atom_of_its_element": {"Y 4d": 0.9, "Ni 3d": 0.47, "Sb 5s": 0.031, "Sb 5p": 0.23}}, "ground_state": {"method": "r²SCAN", "program": "our DFT code", "energy_above_hull_meV_per_atom": 0, "magnetic_order": "ferromagnetic", "kind_of_order_is_decided_in_this_method": false}, "notes_on_the_results": {"notes": ["Within 1.5 eV of the Fermi level the density of states, per eV and atom and averaged over about 0.1 eV, is highest (1.78) at +0.95 eV. It stays above half of that from +0.48 to +1.18 eV. Within 1.5 eV of the Fermi level it is lowest (0.25) at +0.30 eV.", "The remaining notes are on the crystal's structure and ground state.", "The magnetic order is undecided, since a rougher run with opposed spins, which are slight within the atomic spheres, ended near or below parallel spins and wasn't followed up. DFT often gives a metal weak moments that the real one lacks, so this one's may not be real."]}, "run_times": {"this_property": ["Our DFT code, r²SCAN single point with density of states (19 atoms, 5×5×5 k-mesh, 10×10×10 k-mesh for the density of states, spin-polarised): 87 s on 16 vCPUs (AMD EPYC)."]}}